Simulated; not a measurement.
{"formula": "Fe3SnN", "space_group": "Pm-3m", "property": "orbital make-up of the electronic states", "method": {"name": "r²SCAN, with Löwdin's projections of the states", "program": "our DFT code", "known_error": "In our tests on 61 crystals, our DFT code and VASP agreed within 0.05 eV on a centre and 1 point on a share nine times in ten, but another choice of orbitals often changes a share by 10 to 60% of itself, and typically moves a centre by 0.1 eV, or by 0.3 for an early metal's d and 0.7 for a metal's p."}, "notes": ["Our DFT code projects the states on free atoms' orbitals, made orthogonal by Löwdin's method, and our own script averages over energy, so counts and shares are approximate.", "A shell's centre is the mean energy of the middle 80% of its filled states, over all its element's atoms, and its marks are the means around their 10% and 90% points. Its count includes its share of the bonds, so a formally empty shell has one too.", "What a shell has below the lowest energy that is counted, as in the 2s bands of N, O and F, is left out, so its count can be short.", "Energies are from the Fermi level, and states are counted down to −12 eV, or −17 for Sn 5s. A shell may have gaps between its marks, so its centre is a mean and needn't be a level. Weight in a distant band can pull a mark far out, and the centre too.", "Densities of states are of both spins, and are converged to about 5%, except beside narrow peaks and in dips. Those at the Fermi level are averaged over about 0.1 eV, so beside a steep edge they take in its tail.", "The rest of the states lies in shells that aren't named, such as most elements' outer s, or in no orbital, as between the atoms. Most metals' empty p shells aren't projected on, so their neighbours' counts and shares take in part of that weight.", "These states are calculated without spin–orbit coupling, which would split Sn 5p.", "The remaining notes are on the crystal's structure and ground state.", "r²SCAN can give a metal moments that are too large, or that the real one lacks, and can choose the wrong order."], "structure": {"cell": {"a": 3.914}, "sites": [["Fe", "3c", 0, 0.5, 0.5], ["Sn", "1a", 0, 0, 0], ["N", "1b", 0.5, 0.5, 0.5]], "relaxed_in": "r²SCAN", "starting_structure": "a calculated one from the Open Quantum Materials Database"}, "values": {"filled_shells": {"Fe 3d": {"electrons_per_atom": 6.7, "centre_eV": -2.56, "lower_mark_eV": -5.5, "upper_mark_eV": -0.6}, "Sn 5s": {"electrons_per_atom": 1.5, "centre_eV": -8.68, "lower_mark_eV": -10.3, "upper_mark_eV": -2.7}, "Sn 5p": {"electrons_per_atom": 3.0, "centre_eV": -4.31, "lower_mark_eV": -7.3, "upper_mark_eV": -1.8}, "N 2p": {"electrons_per_atom": 4.3, "centre_eV": -6.43, "lower_mark_eV": -8.2, "upper_mark_eV": -2.9}}, "states_at_the_fermi_level_per_eV_per_atom": 0.58, "mean_states_per_eV_per_atom_in_ranges_from_the_fermi_level": {"−1.5 to 0 eV": 0.94, "−0.3 to 0 eV": 0.95, "0 to 0.3 eV": 0.5, "0 to 1.5 eV": 0.64}, "shares_at_the_fermi_level_percent": {"Fe 3d": 78, "Sn 5s": 6, "Sn 5p": 6, "N 2p": 5, "the rest": 5}, "states_at_the_fermi_level_per_eV_per_atom_of_its_element": {"Fe 3d": 0.75, "Sn 5s": 0.18, "Sn 5p": 0.17, "N 2p": 0.14}}, "ground_state": {"method": "r²SCAN", "program": "our DFT code", "energy_above_hull_meV_per_atom": 152, "magnetic_order": "ferromagnetic"}, "notes_on_the_results": {"notes": ["Within 1.5 eV of the Fermi level the density of states, per eV and atom and averaged over about 0.1 eV, is highest (1.24) at −0.95 eV. Within 1.5 eV of the Fermi level it is lowest (0.29) at +0.45 eV."]}, "run_times": {"this_property": ["Our DFT code, r²SCAN single point with density of states (5 atoms, 9×9×9 k-mesh, 17×17×17 k-mesh for the density of states, spin-polarised): 23 s on 4 vCPUs (AMD EPYC)."]}}